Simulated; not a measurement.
{"formula": "Cu2MgSiSe4", "space_group": "Pmn2_1", "property": "point defect", "of": {"defect": "Mg on Cu's site"}, "method": {"name": "r²SCAN supercell at one k-point, searched from several starting structures in PBEsol, corrected for its size, and set against HSE06's band edges, with the energies of the states that are stable or nearly so from a larger supercell of 160 atoms", "program": "VASP 6.6.1, with our DFT code for the band edges and the permittivity, and pydefect 0.10.1 for the correction", "known_error": "This sort of defect wasn't checked systematically, but donors' levels deeper than 0.1 eV were 0.4 eV from measured ones on average, and anion vacancies' 0.6 eV; formation energies were 0.5 eV off for Schottky and Frenkel pairs, nearly all in halides, and a like calculation of neutral oxygen vacancies was 0.8 eV off; those tests had no larger supercell."}, "notes": ["Charges from +1 to −1 were calculated, in a supercell of 64 atoms whose images lie 12.3 Å apart. There, at one mean-value k-point, away from Γ, VASP relaxed 15 defect structures with PBEsol, and then, with r²SCAN, the best at each charge that the defect held. A relaxation stops, often at its first step in the second functional, once it is predicted to gain under 4 meV more in the first or 8 meV in the second, and that gain is counted. One that runs out of steps may have up to 50 meV left. The size correction (after Kumagai and Oba) uses a static permittivity of 8.8 to 9.3 by axis.", "Only the nearest neighbours are listed, so longer bonds may be left out.", "The remaining notes are on the crystal's structure and ground state.", "r²SCAN puts Cu's and Ag's filled d levels too high, so such a compound's gap is typically 0.6 to 1.1 eV too narrow, and can close."], "caution": "Some of these results are doubtful; see the notes after them.", "structure": {"cell": {"a": 7.955, "b": 6.782, "c": 6.514}, "sites": [["Cu", "4b", 0.2474, 0.177, 0], ["Mg", "2a", 0, 0.3461, 0.4889], ["Si", "2a", 0, 0.6764, 0.9913], ["Se", "2a", 0, 0.3533, 0.8868], ["Se", "2a", 0, 0.6967, 0.344], ["Se", "4b", 0.2315, 0.8409, 0.8678]], "relaxed_in": "r²SCAN", "starting_structure": "a measured one from the Crystallography Open Database"}, "values": {"host_band_gap_eV": 2.1, "stable_charges": [1, 0], "further_charges_may_be_stable": true, "transition_levels": [{"charges": "+1/0", "above_valence_band_eV": null, "below_conduction_band_eV": null}], "formation_energy_with_fermi_level_at_valence_band_top_eV": {"+1": -0.09, "0": null, "-1": 4.45}, "formation_energy_with_fermi_level_in_mid_gap_eV": 0.96, "growth_for_these_energies": {"favours_the_defect": "most", "chemical_potentials_from_elements_at_0_K_eV": {"Mg": -2.36, "Cu": 0.0}, "in_equilibrium_with": ["the phases into which the crystal would decompose, in its place", "elemental Cu", "solid Cu₃SiSe₄ from OQMD", "solid Mg₂SiSe₄ from the Materials Project"]}}, "ground_state": {"method": "r²SCAN", "program": "our DFT code", "energy_above_hull_meV_per_atom": 14, "magnetic_order": "none"}, "notes_on_the_results": {"notes": ["Aligned by the mean electrostatic potential, HSE06's valence-band top lies 0.65 eV below r²SCAN's, and its conduction-band bottom 0.11 eV above r²SCAN's, whose gap is 1.34 eV with the supercell's settings. Unless it is said below, a deep level stays put while those edges move, so its depth changes by that edge's shift.", "With r²SCAN, VASP also relaxed the states that are stable or nearly so in a larger supercell, of 160 atoms whose images lie 15.9 Å apart, and corrected them likewise. That changed their energies by 0.00 eV at +1, +0.08 eV at 0 and +0.22 eV at −1. The results include those changes, while the structures and any other state's energy are the first cell's. Counting from the valence-band top, the first cell alone gave (+1/0) not settled.", "The level (+1/0) isn't settled: at a charge of 0, the search for a trapped electron found only one that has at most a quarter of its orbital on any one atom, and whose depth this method can't give. It isn't known whether the defect can turn negative.", "At a charge of +1, it has 4 Se at 2.53 to 2.55 Å, where Cu had 4 Se at 2.40 to 2.44 Å.", "At a charge of −1 it or the atoms near it can rearrange, but the best such structure that was found misses being stable by 0.37 eV where it comes nearest: it has 4 Se at 2.44 to 2.58 Å, where Cu had 4 Se at 2.40 to 2.44 Å.", "These energies put the crystal 14 meV per atom above its competing phases of other formulas, which is within the functional's error, so it is taken as level with them, which narrows the chemical potentials' range or fixes them.", "These further numbers aren't settled. By r²SCAN's own states, at +1, 0 and −1, (+1/0) lies 0.19 eV inside the conduction band. A carrier in a wide orbital is counted from its band edge there, and moves with it from r²SCAN to HSE06. The energy of an electron in a wide orbital depends on the cell. At its one k-point, the perfect crystal's lowest empty level lies 0.46 eV above the conduction-band bottom. At a charge of 0 the search for a trapped electron found one that is bound by 0.18 eV, but only 25% of it lies on its leading atom. The distortion that traps the electron costs 0.43 eV, so that its light would peak at 1.50 eV.", "These numbers aren't settled, and are only for information. With the Fermi level at the valence-band top, the formation energy came out at 1.98 eV or less at a charge of 0. A bound isn't a run's energy, but that of the next charge with a weakly bound carrier added.", "With the Fermi level less than 0.09 eV above the valence-band top its energy is below zero, so it would form until it had pushed the Fermi level back."]}, "run_times": {"this_property": ["Our DFT code, r²SCAN single point (16 atoms, 36 k-points): 23 s on 4 vCPUs (AMD EPYC).", "Our DFT code, HSE06 single point with band energies (16 atoms, 54 k-points, bands at 5 k-points): 5.0 min on 16 vCPUs (AMD EPYC).", "Our DFT code, r²SCAN single point with band energies (16 atoms, 54 k-points, bands at 4 k-points): 20 s on 4 vCPUs (AMD EPYC).", "Our DFT code, r²SCAN DFPT Γ-point phonons, permittivity and Born charges with their ground state (16 atoms, 72 k-points, further k-points of its own for the field's response): 10 min on 4 vCPUs (Intel Xeon 6975P-C).", "pydefect, finite-size charge corrections, 21 runs: 2 to 4 s each on 4 vCPUs (AMD EPYC), summing to 58 s.", "Its runs, timed or not, include those on the perfect crystal, and any on an element, but not those behind its hull of competing phases."]}}